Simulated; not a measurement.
{"property": "binding energies and charge levels of a defect pair", "host": "zinc-blende ZnS", "formula": "ZnS", "space_group": "F-43m", "defect": "a vacancy of S next to an interstitial H", "symbol": "v_S–H_i", "method": "The defects' values and the gaps are calculated by DFT, and not measured. The main ones are the hybrid HSE06's, with r²SCAN's beside them where those were obtained. The program is the DFT code, a plane-wave PAW code, at 420 eV, with one mean-value k-point in each supercell. In every functional the cell is held at r²SCAN's lattice, and the host's sites and the distances between them are r²SCAN's. At each charge r²SCAN relaxed many starts in the small cell (sites, bonds made or broken, spins and random moves), and the best of those in the main cell. HSE06 then relaxed the best few at the charges that might be stable, with further starts where a carrier might settle on one atom. Charged cells have Kumagai and Oba's correction (Phys. Rev. B 89, 195205), by our own code, with the static permittivity. Band edges are the perfect crystal's in the same functional, a hybrid's from a coarse mesh plus r²SCAN's change to a fine one, and they aren't shifted to the measured gap. As a check of the size, r²SCAN's lowest structures were relaxed again in the large cell. There is no spin–orbit coupling, dispersion term or vibrational energy. Each run's spin is collinear and fixed. Open shells with no net spin were tried only on dangling bonds in a covalent crystal, or where some moments had turned over by themselves. Holes on separate anions were mostly tried only with parallel spins, so their net spin is undecided.", "known_error": "Against 60 measured levels of pairs, most of them in Si and none a deep one in an oxide, this method's HSE06 missed by 0.09 eV on average and by at most 0.42, so close levels or spins may be in the wrong order, and 14 of the 60 came out metastable or at or beyond a band's edge. Against 18 measured binding energies HSE06 missed by 0.21 eV on average and by at most 0.74, nearly always binding too strongly. Other functionals' values weren't checked against measurements. Levels in wide-gap oxides and nitrides are probably less sure, since they move with the share of exact exchange. The large cell moved about 95% of r²SCAN's levels and bindings by 0.09 eV or less, though it tends to move a layered host's further. Searching 61 defects again, with three times the random moves, found a lower state in HSE06 for 5 of them, by 0.2 to 0.5 eV, and at 7 of 183 stable charges.", "definitions": "The two parts are nearest neighbours of their kinds of site, and an interstitial lies beside its partner or on an atom beside it. A binding energy is the separate parts' energy less the pair's, so it's positive where they attract. At a fixed charge the parts share it in the cheapest way that their counted states allow, which may leave a hole (h⁺) or an electron (e⁻) to the crystal. At a given Fermi level each has its own stable charge, and electrons come and go at that level. A neutral defect is the lowest of its neutral state and its charged ones with their carriers given to the crystal, at the band's edge or self-trapped. Each charge has the lowest sites, shape and spin that were found for it, so a level may join states on unlike sites. Levels are thermodynamic. Stable charges, structures and unlabelled values are HSE06's. A level at or just beyond an edge is of a localised state, and may lie inside the real gap, above all where HSE06's is too narrow. Another functional's values are for the same charges, from its own valence band, and may lie outside its own gap. They're left out where no such state was obtained in it, or its lowest isn't counted. A state isn't counted if a carrier has over 30% of its weight spread on the far half of the atoms, so shallow, hydrogen-like levels are missing, and such a donor or acceptor shows as charged across the gap. Nor is one in which the host breaks down at an extreme charge, by joining its anions with more holes than the parts bring or by further atoms leaving their sites, though most that have a milder charge's shape do count, as do most pairs with v_O at +2. Such states weren't searched in full. A state's energy is its cell's less the perfect cell's, with its electrons exchanged at the valence band's top and no reservoir for its atoms. Its nearest atoms are in Å from its middle. An atom's moment is the spin in its share of the cell, which can be a neighbour's dangling bond's. A small v is a vacancy.", "notes_with_values_in_HSE06_unless_they_name_another_method": [], "band_gap_eV": {"HSE06": 3.37, "r2SCAN": 2.7}, "binding_energies": {"at_fixed_charge": [{"reaction": "v_S(+2) + H_i(+1) → v_S–H_i(+3)", "binding_eV": {"HSE06": -0.69, "r2SCAN": -0.7, "r2SCAN_in_the_large_cell": -0.7}}, {"reaction": "v_S(0) + H_i(+1) → v_S–H_i(+1)", "binding_eV": {"HSE06": 2.06, "r2SCAN": 2.11, "r2SCAN_in_the_large_cell": 2.1}}, {"reaction": "v_S(0) + H_i(-1) → v_S–H_i(-1)", "binding_eV": {"HSE06": 1.4, "r2SCAN": 1.51, "r2SCAN_in_the_large_cell": 1.5}}], "by_fermi_level_in_HSE06": [{"fermi_level": "the valence band's top", "reaction": "v_S(+2) + H_i(+1) → v_S–H_i(+3)", "binding_eV": {"HSE06": -0.69}}, {"fermi_level": "mid-gap", "reaction": "v_S(0) + H_i(+1) → v_S–H_i(+1)", "binding_eV": {"HSE06": 2.06}}, {"fermi_level": "the conduction band's bottom", "reaction": "v_S(-2) + H_i(-1) → v_S–H_i(-1) + 2 e⁻", "binding_eV": {"HSE06": 0.89}}], "between_neutral_defects_in_HSE06": {"binding_eV": {"HSE06": 1.89}, "with_their_carriers_in_the_crystal": []}}, "stable_charges_in_HSE06": [3, 1, -1], "charge_transition_levels": [{"transition": "(+3/+1)", "above_valence_band_eV": {"HSE06": 0.24, "r2SCAN": -0.24, "r2SCAN_in_the_large_cell": -0.24}, "below_conduction_band_in_HSE06_eV": 3.13}, {"transition": "(+1/-1)", "above_valence_band_eV": {"HSE06": 2.54, "r2SCAN": 2.0, "r2SCAN_in_the_large_cell": 2.0}, "below_conduction_band_in_HSE06_eV": 0.84}], "levels_of_metastable_charges_between": [{"transition": "(+3/+2)", "above_valence_band_eV": {"HSE06": 1.7}, "below_conduction_band_in_HSE06_eV": 1.67}, {"transition": "(+1/0)", "above_valence_band_eV": {"HSE06": 2.89, "r2SCAN": 2.37}, "below_conduction_band_in_HSE06_eV": 0.48}, {"transition": "(0/-1)", "above_valence_band_eV": {"HSE06": 2.18, "r2SCAN": 1.63}, "below_conduction_band_in_HSE06_eV": 1.19}], "parts_alone": {"v_S": {"stable_charges_in_HSE06": [2, 0, -1, -2], "charge_transition_levels": [{"transition": "(+2/0)", "above_valence_band_eV": {"HSE06": 1.62, "r2SCAN": 1.17, "r2SCAN_in_the_large_cell": 1.16}, "below_conduction_band_in_HSE06_eV": 1.75}, {"transition": "(0/-1)", "above_valence_band_eV": {"HSE06": 3.1, "r2SCAN": 2.51, "r2SCAN_in_the_large_cell": 2.51}, "below_conduction_band_in_HSE06_eV": 0.27}, {"transition": "(-1/-2)", "above_valence_band_eV": {"HSE06": 3.14, "r2SCAN": 2.54, "r2SCAN_in_the_large_cell": 2.55}, "below_conduction_band_in_HSE06_eV": 0.24}], "levels_of_metastable_charges_between": [{"transition": "(+2/+1)", "above_valence_band_eV": {"HSE06": 2.04, "r2SCAN": 1.58, "r2SCAN_in_the_large_cell": 1.58}, "below_conduction_band_in_HSE06_eV": 1.34}, {"transition": "(+1/0)", "above_valence_band_eV": {"HSE06": 1.2, "r2SCAN": 0.76, "r2SCAN_in_the_large_cell": 0.75}, "below_conduction_band_in_HSE06_eV": 2.17}]}, "H_i": {"stable_charges_in_HSE06": [1, -1], "charge_transition_levels": [{"transition": "(+1/-1)", "above_valence_band_eV": {"HSE06": 2.2, "r2SCAN": 1.7, "r2SCAN_in_the_large_cell": 1.7}, "below_conduction_band_in_HSE06_eV": 1.17}], "levels_of_metastable_charges_between": [{"transition": "(+1/0)", "above_valence_band_eV": {"HSE06": 2.72, "r2SCAN": 2.16, "r2SCAN_in_the_large_cell": 2.16}, "below_conduction_band_in_HSE06_eV": 0.65}, {"transition": "(0/-1)", "above_valence_band_eV": {"HSE06": 1.68, "r2SCAN": 1.24, "r2SCAN_in_the_large_cell": 1.24}, "below_conduction_band_in_HSE06_eV": 1.69}]}}, "states": [{"method": "HSE06", "charge": 3, "stable_for_fermi_levels_eV": [0.0, 0.24], "net_spin_μB": 0, "structure": "One H lies between the sites, with 1 S at 1.34 Å. A 4-fold site of S is empty, 2.37 Å from the H. Of the host's other atoms, these have drawn apart: S–Zn from 2.33 to 3.36 Å.", "energy_eV": {"HSE06": 887.573}, "of_which_Kumagai_Oba_correction_eV": 1.089, "nearest_atoms": ["H -0.79 -0.78 0.40", "S -1.63 -1.64 -0.19", "Zn -0.86 -0.87 -2.26", "Zn -3.41 -0.44 1.06", "S -1.92 0.78 2.36", "Zn -0.43 -3.43 1.06", "S 0.79 -1.93 2.35", "Zn 2.47 2.46 -2.08", "Zn -0.90 2.49 1.30", "Zn 2.51 -0.91 1.30", "Zn -3.60 -3.61 -2.09"], "next_state_found": {"method": "HSE06", "higher_by_eV": {"HSE06": 0.35}, "net_spin_μB": 0, "structure": "One Zn lies between the sites, with 2 S at 2.13 Å and 1 H at 2.37 Å. One H lies between the sites, with 1 S at 1.34 Å. A 4-fold site of Zn is empty, 1.29 Å from the Zn and 1.27 Å from the H. A 4-fold site of S is empty, 3.26 Å from the Zn and 2.83 Å from the H. The two empty sites are 2.33 Å apart. Those two atoms are 2.37 Å apart."}}, {"method": "HSE06", "charge": 2, "stable_for_fermi_levels_eV": null, "net_spin_μB": 1, "structure": "One H lies between the sites, with 1 S at 1.34 Å. A 4-fold site of S is empty, 2.54 Å from the H. Of the host's other atoms, these have drawn apart: S–Zn from 2.33 to 3.37 Å. Its largest moments, in μB, are 0.34 on Zn and 0.22 on Zn.", "energy_eV": {"HSE06": 889.278}, "of_which_Kumagai_Oba_correction_eV": 0.449}, {"method": "HSE06", "charge": 1, "stable_for_fermi_levels_eV": [0.24, 2.54], "net_spin_μB": 0, "structure": "One H lies between the sites, with 2 Zn at 1.78 to 1.79 Å. A 4-fold site of S is empty, 0.68 Å from the H.", "energy_eV": {"HSE06": 888.06}, "of_which_Kumagai_Oba_correction_eV": 0.095, "nearest_atoms": ["H 0.00 -0.34 0.00", "Zn 1.16 -1.03 1.16", "Zn -1.17 -1.03 -1.16", "Zn -1.65 1.98 1.65", "Zn 1.65 1.98 -1.65"]}, {"method": "HSE06", "charge": 0, "stable_for_fermi_levels_eV": null, "net_spin_μB": 1, "structure": "One H lies between the sites, with 2 Zn at 1.74 to 1.75 Å. A 4-fold site of S is empty, 0.96 Å from the H. Its largest moments, in μB, are 0.28 on Zn, 0.28 on Zn and 0.11 on H.", "energy_eV": {"HSE06": 890.949}, "of_which_Kumagai_Oba_correction_eV": 0}, {"method": "HSE06", "charge": -1, "stable_for_fermi_levels_eV": [2.54, 3.37], "net_spin_μB": 0, "structure": "One H lies between the sites, with 2 Zn at 1.69 to 1.70 Å. A 4-fold site of S is empty, 1.30 Å from the H. Of the host's other atoms, these have drawn together: Zn–Zn from 3.81 to 2.47 Å.", "energy_eV": {"HSE06": 893.132}, "of_which_Kumagai_Oba_correction_eV": 0.18, "nearest_atoms": ["H 0.00 0.00 -0.65", "Zn 1.19 1.19 -0.86", "Zn -1.19 -1.19 -0.85", "Zn 0.87 -0.88 2.05", "Zn -0.88 0.87 2.05", "S -0.03 2.73 -2.11", "S 2.73 -0.03 -2.11", "S -2.73 0.03 -2.10", "S 0.03 -2.73 -2.10"]}, {"method": "HSE06", "charge": -2, "stable_for_fermi_levels_eV": null, "net_spin_μB": 1, "structure": "One H lies between the sites, with 2 Zn at 1.62 to 1.76 Å. A 4-fold site of S is empty, 1.47 Å from the H. Of the host's other atoms, these have drawn together: Zn–Zn from 3.81 to 2.51 Å and Zn–Zn from 3.81 to 2.62 Å. Its largest moments, in μB, are 0.22 on Zn, 0.15 on Zn and 0.13 on Zn.", "energy_eV": {"HSE06": 897.187}, "of_which_Kumagai_Oba_correction_eV": 0.638}], "search": {"charges_tried": [-3, -2, -1, 0, 1, 2, 3, 4, 5], "r2SCAN_relaxations_in_the_small_cell": 435, "r2SCAN_relaxations_in_the_main_cell": 42, "HSE06_relaxations": 12}, "host_crystal": {"lattice": "relaxed in r²SCAN", "primitive_cell_Å": ["2.6945 -2.6945 0.0000", "-2.6945 0.0000 -2.6945", "2.6945 2.6945 0.0000"], "atoms_Å": ["Zn 0.0000 0.0000 0.0000", "S 1.3472 -1.3472 -1.3472"], "static_permittivity_in_r2SCAN_xx_yy_zz": [8.5, 8.5, 8.5], "supercells": {"small": {"atoms": 64, "nearest_image_Å": 10.8}, "main": {"atoms": 216, "nearest_image_Å": 16.2, "matrix": [[-3, 0, 3], [-3, 0, -3], [-3, -6, -3]], "k_point": [0.23, -0.23, -0.25]}, "large": {"atoms": 512, "nearest_image_Å": 21.6}}}, "run_times": ["search of many r²SCAN relaxations, four at a time, in the small cell, 14 runs (63 to 65 atoms): 719 to 1,402 s each on 16 vCPUs (AMD EPYC, Intel Xeon).", "r²SCAN relaxation, in the main cell, 43 runs: 4 to 14 s each on one H100.", "HSE06 band edges, in the primitive cell (2 atoms): 10 s on 32 vCPUs (AMD EPYC).", "r²SCAN band edges, in the primitive cell, 2 runs (2 atoms): 5 to 21 s each on 32 vCPUs (AMD EPYC).", "HSE06 relaxation, in the main cell, 13 runs: 10 to 42 s each on one H100.", "r²SCAN relaxation, in the large cell, 4 runs: 10 to 17 s each on one H100."]}